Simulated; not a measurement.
{"formula": "CuNi2Ge4O12", "space_group": "P-1", "property": "relaxed structure and formation energy", "method": {"name": "r²SCAN+U (U = 2.4 eV on Ni)", "program": "dft", "known_error": "On oxides and halides with a U in our tests, it missed measured formation enthalpies by 0.03 eV per atom and volumes by 1% on average. Its competing phases and elements may have used any of our builds. Put on one zero, their energies agreed within 0.13 meV per atom in nine of ten, but about one magnetic run in fifty ended in another state."}, "notes": ["A learned potential took the relaxation's first steps, and DFT finished it. No distortion of lower symmetry was looked for, except any that an order of spins or orbitals brings, so the crystal may be unstable against one.", "The hull is built from a list of measured and predicted phases of these elements, in the same method. Most of those were relaxed by a learned potential and then loosely by DFT, which in a few left the potential's cell as it was.", "The energies of the metals with a U, and of O₂, F₂ and Cl₂, each have a shift that is fitted to measured formation enthalpies.", "A label such as Ge1 counts that element's sites, in the structure's order.", "The formation energy is relative to fcc Cu, Ni's fitted energy, diamond Ge and O₂'s fitted energy.", "Our list of phases has no other structure of this formula, so none was compared.", "r²SCAN binds monovalent Cu in oxides too weakly against divalent Cu and the metal, by about 0.1 eV for each Cu atom in our test against measurement. So it makes Cu₂O unstable against CuO and Cu, though the real one is stable.", "Its gap is called direct or indirect in the zone of the magnetic cell, which is twice as large as the crystal's primitive cell and folds its bands.", "In our tests on oxides, the gap in r²SCAN with a U missed measured ones by 0.5 eV on average, and was about as often too wide as too narrow.", "r²SCAN+U can choose the wrong magnetic order, or give one to a crystal that really has none."], "values": {"formation_energy_eV_per_atom": -1.425, "energy_above_hull_meV_per_atom": 160, "band_gap_eV": 0.56, "gap_is_direct": false, "least_direct_gap_eV": 0.58, "density_g_per_cm3": 5.11, "volume_Å3_per_atom": 11.35, "magnetic_order": "antiferromagnetic", "kind_of_order_is_decided_in_this_method": true, "net_moment_μB_per_formula_unit": 0.0, "dimensions_of_bonding": 3, "is_polar": false, "nearest_neighbours_Å": {"Ge–O": 1.73, "Cu–O": 1.84, "Ni–O": 1.99}, "neighbours": {"Cu": "4 O (2 at 1.84 and 2 at 1.89 Å) [CuO₄ square, angles 86 to 94°]", "Ni": "6 O at 1.99 to 2.11 Å [NiO₆ octahedron, angles 77 to 103°]", "Ge1 and Ge2": "4 O at 1.73 to 1.80 Å [GeO₄ tetrahedron, angles 97 to 122°]", "O1": "1 Ge at 1.76 Å and 1 Ni at 1.99 Å (Ge–O–Ni 122°)", "O2": "1 Ge at 1.73 Å and 2 Ni at 2.00 and 2.05 Å", "O3 and O5": "1 Ge at 1.77 Å, 1 Cu at 1.84 to 1.89 Å and 1 Ni at 2.01 to 2.04 Å", "O4": "2 Ge at 1.75 and 1.77 Å (125° apart)", "O6": "2 Ge at 1.79 and 1.80 Å (135° apart) and 1 Ni at 2.11 Å"}, "shortest_distances_of_other_pairs_Å": {"Cu–Ni": 2.88, "Ni–Ni": 3.01, "Ge–Ge": 3.13, "Ni–Ge": 3.15, "Cu–Ge": 3.35}, "lowest_mixture_of_other_formulas": [{"formula": "GeO2", "space_group": "P4_2/mnm", "share_of_atoms": 0.474, "formation_energy_eV_per_atom": -1.917, "structure_is_from": "the Materials Project"}, {"formula": "Ni2GeO4", "space_group": "Fd-3m", "share_of_atoms": 0.368, "formation_energy_eV_per_atom": -1.587, "structure_is_from": "the Materials Project"}, {"formula": "Cu3O4", "space_group": "P2_1/c", "share_of_atoms": 0.123, "formation_energy_eV_per_atom": -0.753, "structure_is_by_analogy": true}, {"formula": "O2", "share_of_atoms": 0.035}], "energy_above_that_mixture_meV_per_atom": 160}, "structure": {"cell": {"a": 4.625, "b": 7.131, "c": 7.189, "alpha": 110.8, "beta": 101.53, "gamma": 92.31}, "sites": [["Cu", "1a", 0, 0, 0], ["Ni", "2i", 0.0338, 0.4333, 0.1791], ["Ge", "2i", 0.3991, 0.7661, 0.6142], ["Ge", "2i", 0.4635, 0.2372, 0.8224], ["O", "2i", 0.2038, 0.5496, 0.6147], ["O", "2i", 0.2227, 0.3955, 0.9347], ["O", "2i", 0.2387, 0.2041, 0.2342], ["O", "2i", 0.2553, -0.0013, 0.6745], ["O", "2i", 0.2613, 0.8111, 0.9951], ["O", "2i", 0.3579, 0.6859, 0.3418]], "relaxed_in": "r²SCAN+U (U = 2.4 eV on Ni)", "before_relaxation": {"source": "a calculated one from the Open Quantum Materials Database", "space_group": "P-1", "cell": {"a": 4.643, "b": 7.049, "c": 7.057, "alpha": 110.97, "beta": 101.09, "gamma": 92.34}, "sites": [["Cu", "1a", 0, 0, 0], ["Ni", "2i", 0.0377, 0.4368, 0.1856], ["Ge", "2i", 0.3911, 0.7706, 0.6226], ["Ge", "2i", 0.4687, 0.2449, 0.8311], ["O", "2i", 0.2073, 0.5373, 0.6073], ["O", "2i", 0.2262, 0.407, 0.9448], ["O", "2i", 0.238, 0.203, 0.2396], ["O", "2i", 0.242, 0.0063, 0.6856], ["O", "2i", 0.2658, 0.8111, 0.9816], ["O", "2i", 0.3438, 0.6947, 0.3426]]}}, "notes_on_the_results": {"notes": ["Through its 4 O, Cu shares edges with 2 Ni, and corners with 4 Ge. Through its 6 O, Ni shares edges with 1 Cu and 1 Ni, and corners with 7 Ge. Through its 4 O, Ge1 shares corners with 1 Cu, 3 Ni and 2 Ge (Ge–O–Ge 125 to 135°). Through its 4 O, Ge2 shares corners with 1 Cu, 4 Ni and 2 Ge (Ge–O–Ge 125 to 135°).", "Occupations of the d shells' natural orbitals, out of 1 for each spin, with U = 2.4 eV on Ni: Ni, majority 1.00 × 3, 0.99, 0.97 and minority 1.00, 0.99, 0.98, 0.15, 0.14."]}, "run_times": {"relaxation_and_ground_state": ["The learned potential PET-OMat, first guess at the structure, which DFT may not use (19 atoms): 11 s on 4 vCPUs (AMD EPYC).", "r²SCAN+U single point, 29 runs: from 9 s (19 atoms, 96 k-points, light settings) to 53 s (76 atoms, 24 k-points, spin-polarised, light settings) on 16 vCPUs, summing to 14 min.", "r²SCAN+U search for the lowest filling of the orbitals (19 atoms, 12 k-points, spin-polarised, light settings): 38 s on 4 vCPUs (AMD EPYC).", "r²SCAN+U relaxation, 3 runs (19 atoms): from 15 s (180 k-points, 2 steps) to 29 s (96 k-points, spin-polarised, 7 steps) on 16 vCPUs, summing to 71 s.", "r²SCAN+U single point with band energies, 3 runs (38 atoms, 120 k-points, spin-polarised): from 50 s (bands at 15 k-points) to 2.0 min (bands at 172 k-points) on 16 vCPUs, summing to 4.1 min.", "Together these used 5.1 vCPU-hours."]}}